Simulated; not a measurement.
{"formula": "Ba8Au2InN", "space_group": "Cmmm", "property": "electric field gradients and quadrupole couplings", "method": {"name": "r²SCAN", "program": "dft", "known_error": "In our tests on 74 crystals, 83 quadrupole couplings of various elements lay typically 10% from the measured ones, and within 25% four times in five, though small ones can be far off."}, "notes": ["The gradients are for atoms at rest. Vzz is the tensor's principal value of largest size. A coupling is the size of eQVzz/h, for the isotope's tabulated quadrupole moment Q (Stone, IAEA, INDC(NDS)-0833, 2021). A site's number counts its element's sites in the structure's order. The gradients are calculated with harder PAW data than usual, which can change the gradients at elements other than Au by about a tenth.", "Spin–orbit coupling is left out, which can move the gradients at and beside Au and In. In our tests it moved some heavy elements' by next to nothing, and Bi's in Bi₂Se₃ by over half.", "At Ba1, Ba2, Ba3, In and N, a coarser mesh of k-points may change the gradient by up to a quarter, or by 0.04 × 10²¹ V/m² where it is small."], "structure": {"cell": {"a": 10.514, "b": 10.896, "c": 9.645}, "sites": [["Ba", "4i", 0, 0.1894, 0], ["Ba", "4j", 0, 0.2387, 0.5], ["Ba", "8o", 0.3095, 0, 0.2967], ["Au", "4k", 0, 0, 0.2699], ["In", "2b", 0.5, 0, 0], ["N", "2c", 0.5, 0, 0.5]], "relaxed_in": "r²SCAN", "starting_structure": "a calculated one from the Alexandria database"}, "values": {"sites": {"Ba1": {"Vzz_1e21_V_per_m2": 7.32, "asymmetry": 0.37, "isotope": "137Ba", "quadrupole_coupling_size_MHz": 41.8, "highest_NQR_line_MHz": 21.3}, "Ba2": {"Vzz_1e21_V_per_m2": -17.4, "asymmetry": 0.08, "isotope": "137Ba", "quadrupole_coupling_size_MHz": 99.2, "highest_NQR_line_MHz": 49.6}, "Ba3": {"Vzz_1e21_V_per_m2": -13.8, "asymmetry": 0.68, "isotope": "137Ba", "quadrupole_coupling_size_MHz": 78.7, "highest_NQR_line_MHz": 42.3}, "In": {"Vzz_1e21_V_per_m2": -13.4, "asymmetry": 0.17, "isotope": "115In", "quadrupole_coupling_size_MHz": 249, "highest_NQR_line_MHz": 41.4}, "N": {"Vzz_1e21_V_per_m2": 0.46, "asymmetry": 0.78, "isotope": "14N", "quadrupole_coupling_size_MHz": 0.229, "highest_NQR_line_MHz": 0.216}}}, "ground_state": {"method": "r²SCAN", "program": "dft", "energy_above_hull_meV_per_atom": 91, "magnetic_order": "none"}, "notes_on_the_results": {"notes": ["By Löwdin's projections, Au's d orbitals hold 9.72 electrons, and dxy + dx²−y² − (dxz + dyz)/2 − dz² is +0.01, with z along the axis of Vzz. These counts move charge from anions to cations, so they compare only between sites with like neighbours, and to about 0.03 electron. A positive imbalance makes Vzz more positive, but uneven p orbitals, which aren't counted, often outweigh it.", "The remaining notes are on the crystal's structure and ground state.", "The crystal's relaxation began in space group P2/m with 12 atoms in the primitive cell, and ended within 0.03 Å of the higher symmetry of space group Cmmm."]}, "run_times": {"this_property": ["r²SCAN single point with electric field gradients, 2 runs (12 atoms, 800 eV cutoff): 46 s (168 k-points) and 1.7 min (360 k-points) on 16 vCPUs (AMD EPYC).", "r²SCAN single point (12 atoms, 168 k-points): 22 s on 16 vCPUs (AMD EPYC).", "Together these used 45 vCPU-minutes."]}}